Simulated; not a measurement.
{"formula": "CuMg5O6", "space_group": "C2/m", "property": "electronic permittivity and Born charges", "method": {"name": "HSE06 perturbation theory, with the ions held, on the structure from r²SCAN, in its magnetic order", "program": "dft", "known_error": "In our tests of HSE06 on 15 magnetic insulators, beside four in which it gave no value or didn't finish, the electronic permittivity was typically 6% from the measured one, and no crystal's mean error was much over 10%, except in two compounds of Eu, whose values were 20 and 51% too high."}, "notes": ["The indices and the reflectance, at normal incidence, hold well below the gap and above the vibrations, and the polarisability is by Clausius and Mossotti's relation. A single permittivity is a mean over directions, and the single index and the reflectance follow from the mean electronic permittivity. The principal indices are listed lowest first, and the birefringence is their spread.", "Tensors have x along a and y in the plane of a and b, and a Born tensor is that of the atom at its site's listed position, with a row for each direction of the field. An element's sites are numbered in the structure's order.", "The structure's stability wasn't tested in HSE06.", "The remaining notes are on the crystal's structure and ground state.", "r²SCAN can choose the wrong magnetic order, or give one to a crystal that really has none."], "caution": "Some of these results are doubtful; see the notes after them.", "values": {"electronic_permittivity": 3.33, "refractive_index": 1.83, "principal_refractive_indices": [1.783, 1.844, 1.849], "birefringence": 0.066, "reflectance_below_the_gap": 0.085, "electronic_polarisability_Å3_per_formula_unit": 11.7, "electronic_permittivity_tensor": [[3.24, 0, 0.1], [0, 3.42, 0], [0.1, 0, 3.33]], "born_charges_e": [{"site": "Cu", "mean": 1.94, "tensor": [[1.83, 0, 0.11], [0, 2.08, 0], [0.14, 0, 1.91]]}, {"site": "Mg1", "mean": 2.0, "tensor": [[2.07, 0, 0.1], [0, 1.74, 0], [0.06, 0, 2.18]]}, {"site": "Mg2", "mean": 1.99, "tensor": [[2.07, 0, -0.09], [0, 2.09, 0], [-0.02, 0, 1.79]]}, {"site": "Mg3", "mean": 2.13, "tensor": [[1.99, 0, 0.06], [0, 2.15, 0], [0, 0, 2.24]]}, {"site": "O1", "mean": -2.03, "tensor": [[-2.1, 0, 0.09], [0, -1.95, 0], [0.09, 0, -2.03]]}, {"site": "O2", "mean": -2.03, "tensor": [[-1.96, -0.16, -0.08], [-0.11, -2.1, -0.22], [-0.08, -0.22, -2.02]]}]}, "structure": {"cell": {"a": 5.244, "b": 8.795, "c": 5.247, "beta": 112.06}, "sites": [["Cu", "2a", 0, 0, 0], ["Mg", "2d", 0, 0.5, 0.5], ["Mg", "4g", 0, 0.3356, 0], ["Mg", "4h", 0, 0.1631, 0.5], ["O", "4i", 0.266, 0, 0.7349], ["O", "8j", 0.2433, 0.1667, 0.2465]], "relaxed_in": "r²SCAN", "starting_structure": "a calculated one from the Alexandria database"}, "ground_state": {"method": "r²SCAN", "program": "dft", "energy_above_hull_meV_per_atom": 42, "magnetic_order": "antiferromagnetic"}, "notes_on_the_results": {"notes": ["Where the gap without exact exchange is narrow or closed, as it is here, HSE06's electronic permittivity can be far off.", "The remaining notes are on the crystal's structure and ground state.", "Without a U, the gap in r²SCAN of a compound with moments on an open d shell can be several times too narrow."]}, "run_times": {"this_property": ["HSE06 single point (24 atoms, 45 k-points, spin-polarised): 46 s on 16 vCPUs (AMD EPYC).", "HSE06 DFPT permittivity and Born charges with their ground state (24 atoms, 45 k-points, spin-polarised): 23 min on 32 vCPUs (AMD EPYC).", "Together these used 12 vCPU-hours."]}}